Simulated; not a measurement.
{"formula": "Ca4Ag3In", "space_group": "R-3m", "property": "optical response and colour of a metal", "method": {"name": "r²SCAN", "program": "dft", "known_error": "In our tests on 21 metals, its reflectance near 633 nm missed the measured one by 4 percentage points in the median, but by 19 to 28 in copper, TiN and AuAl₂, and in an earlier test by 38 in VN."}, "notes": ["The spectrum is that of independent particles, without local fields or spin–orbit coupling. The free electrons' damping isn't calculated, but taken as 0.1 eV. The transitions between bands are smeared by 0.1 eV, and their lifetimes, which would smooth peaks and dips, are left out.", "A reflectance is a flat surface's at normal incidence, and the colour is that of its mirror reflection in daylight. They and ε are means over polarisations. The film is free-standing and has that mean ε, and the sunlight is AM1.5G. The sphere is far smaller than the wavelength, and a value for a range is a mean over photon energy. The dip is the lowest clear local minimum from 390 to 750 nm, and its place is only rough.", "r²SCAN puts the filled d bands of Ag too high, so any transitions from them begin too low, in a true metal by some tenths of an eV.", "The lowest plasmon is taken as the first energy at which ε₁ rises through zero with an ε₂ under 2, or under 5 if that zero is sharp. The strongest peak of energy loss can lie far higher. Over 8 eV ε₁ often grazes zero, so the plasmon can be many eV wide, and another zero could have counted. Its energy hasn't been tested against measurement."], "values": {"unscreened_plasma_energy_of_free_electrons_eV": 3.75, "least_unscreened_plasma_energy_over_polarisations_eV": 3.55, "polarisation_of_plasmon_and_onset": "along c", "lowest_plasmon_eV": 10.34, "interband_onset_eV": null, "reflectance_percent": {"450 nm": 42, "550 nm": 39, "633 nm": 68, "650 nm": 71}, "permittivity_at_633_nm": {"ε1": -6.0, "ε2": 4.1}, "dip_in_reflectance": {"wavelength_nm": 530, "reflectance_percent": 38}, "interband_ε2": {"0.5 eV": 165, "0.75 eV": 81, "1 eV": 22, "1.25 eV": 8.4, "1.5 eV": 4.3, "2 eV": 3.9, "3 eV": 7.3, "5 eV": 3.4}, "plasmonic_quality_−ε1/ε2_at_633_nm": 1.5, "colour_CIELAB": {"L*": 74, "a*": 18, "b*": 5, "C*": 19}, "sunlight_absorbed_by_an_opaque_piece_percent": 30, "daylight_through_a_10_nm_film_percent": 59, "width_of_hyperbolic_range_eV": 0.0, "absorption_of_a_small_sphere_in_water_um2_per_um3": {"400 to 700 nm": 39, "700 to 1350 nm": 3.7}, "mean_interband_ε2_from_800_to_2500_nm": 48}, "structure": {"cell": {"a": 5.28, "c": 25.696}, "sites": [["Ca", "6c", 0, 0, 0.1225], ["Ca", "6c", 0, 0, 0.3731], ["Ag", "3a", 0, 0, 0], ["Ag", "6c", 0, 0, 0.2473], ["In", "3b", 0, 0, 0.5]], "relaxed_in": "r²SCAN", "starting_structure": "a calculated one from the Alexandria database"}, "ground_state": {"method": "r²SCAN", "program": "dft", "energy_above_hull_meV_per_atom": 18, "magnetic_order": "none"}, "notes_on_the_results": {"notes": ["The free electrons' plasma energy is 3.75 eV (3.5 across c and 4.1 along c). The plasmon is given for light polarised along c, where the crystal conducts best. That polarisation's ε₁ first rises through zero at 4.31 eV, but with an ε₂ of 3.5 that is too damped to count as a plasmon. With such a loss a zero counts only if its width is under a fifth of its energy, and this one's width is more than that energy. The lowest zero that is sharp, or has little loss, is the plasmon at 10.34 eV. By axis, the lowest plasmons are: 7.08 eV (a zero at 0.29 eV is too damped) across c and none under 8 eV (a zero at 4.31 eV is too damped) along c.", "Up to 8 eV, the mean ε₂ of the transitions between bands has local peaks of 165 at 0.5 eV, 7.8 at 2.8 eV, 4.4 at 4.6 eV and 3.6 at 6.0 eV. For light polarised along c, the ε₂ of the transitions between bands is already over 1 at 0.3 eV, the lowest energy that is looked at, so no onset is given. A clear window, in which it stays under 1 just above the plasmon, is looked for only where the plasmon lies under 5 eV.", "At 633 nm, depending on the polarisation, it reflects 69% across c and 66% along c, a contrast of 3 points.", "Between 0.5 and 5 eV, a small sphere of it in water absorbs with its most prominent peak at 3.78 eV, where its cross-section for each volume is 103 μm² per μm³ and ε is −2.1 + 3.1i. The sphere's plasmon needs ε₁ near −3.5 and a small ε₂.", "From 0.3 eV, the lowest energy that is looked at, to 0.49 eV, ε₁ is negative for one polarisation and positive for another, and that is the widest of several such stretches. But to count as hyperbolic it has to be larger in size than ε₂ in both, and no such range is 0.05 eV wide. Within that stretch it comes nearest at 0.35 eV, where ε is 30 + 149i across c and −28 + 145i along c."]}, "run_times": {"this_property": ["r²SCAN single point with independent-particle optics (8 atoms, 256 k-points, 134 bands, k·p interpolation between the k-points): 71 s on 4 vCPUs (AMD EPYC)."]}}